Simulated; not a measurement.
{"formula": "YAuZn", "space_group": "P-62m", "property": "electric field gradients and quadrupole couplings", "method": {"name": "r²SCAN", "program": "dft", "known_error": "These runs use's own PAW data, which differ from the ground state's."}, "notes": ["The gradients are for atoms at rest. Vzz is the tensor's principal value of largest size. A coupling is the size of eQVzz/h, for the isotope's tabulated quadrupole moment Q (Stone, IAEA, INDC(NDS)-0833, 2021). A site's number counts its element's sites in the structure's order.", "Spin–orbit coupling is left out, which can move the gradients at and beside Au. In our tests it moved some heavy elements' by next to nothing, and Bi's in Bi₂Se₃ by over half."], "caution": "Some of these results are doubtful; see the notes after them.", "values": {"sites": {"Y": {"Vzz_1e21_V_per_m2": -2.29, "asymmetry": 0.64}, "Au1": {"Vzz_1e21_V_per_m2": 5.18, "asymmetry": 0.0, "Vzz_axis": "along c", "isotope": "197Au", "quadrupole_coupling_size_MHz": 68.5, "highest_NQR_line_MHz": 34.3}, "Au2": {"Vzz_1e21_V_per_m2": 21.0, "asymmetry": 0.0, "Vzz_axis": "along c", "isotope": "197Au", "quadrupole_coupling_size_MHz": 278, "highest_NQR_line_MHz": 139}, "Zn": {"Vzz_1e21_V_per_m2": null}}}, "structure": {"cell": {"a": 7.413, "c": 3.886}, "sites": [["Y", "3f", 0.4048, 0, 0], ["Au", "1a", 0, 0, 0], ["Au", "2d", "1/3", "2/3", 0.5], ["Zn", "3g", 0.747, 0, 0.5]], "relaxed_in": "r²SCAN", "starting_structure": "a calculated one from the Open Quantum Materials Database"}, "ground_state": {"method": "r²SCAN", "program": "dft", "energy_above_hull_meV_per_atom": 8, "magnetic_order": "none"}, "notes_on_the_results": {"notes": ["In 10²¹ V/m², Vzz comes out as −0.07 (asymmetry 0.96) at Zn. That isn't given as a value, since it changes much with the k-points.", "By Löwdin's projections in the DFT code, Au1's d orbitals hold 9.67 electrons, and dxy + dx²−y² − (dxz + dyz)/2 − dz² is −0.03, with z along the axis of Vzz; Au2's d orbitals hold 9.59 electrons, and dxy + dx²−y² − (dxz + dyz)/2 − dz² is +0.02, with z along the axis of Vzz. These counts move charge from anions to cations, so they compare only between sites with like neighbours, and to about 0.03 electron. A positive imbalance makes Vzz more positive, but uneven p orbitals, which aren't counted, often outweigh it.", "The gradient at Au1 and Au2 is less sure than the known error says. Those of linear gold(I) were 11 to 38% too small, and those of square-planar gold(III) up to 1.9 mm/s off, most of all where the measured one is near zero.", "At Y, a coarser mesh of k-points may change the gradient by up to a quarter, or by 0.04 × 10²¹ V/m² where it is small.", "Where the asymmetry is near 1, Vzz's sign and axis say little.", "The remaining notes are on the crystal's structure and ground state.", "The crystal lies 8 meV per atom above another structure of this formula, one built by analogy with a form of CeAuZn, in space group Pnma."]}, "run_times": {"this_property": ["r²SCAN single point with electric field gradients (9 atoms, 2,541 k-points): 63 s on 4 vCPUs (Intel Xeon).", "r²SCAN single point with electric field gradients on a coarser k-mesh as a check (9 atoms, 1,296 k-points): 96 s on 4 vCPUs (Intel Xeon).", "r²SCAN single point (9 atoms, 637 k-points): 23 s on 4 vCPUs (AMD EPYC).", "Together these used 12 vCPU-minutes."]}}